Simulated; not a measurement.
{"material": "amorphous Si₉₀Zr₁₀ oxynitride with 42% N", "nominal_atomic_percent": {"N": 26.17, "O": 36.14, "Si": 33.93, "Zr": 3.77}, "how_its_cells_were_made": "The learned potential PET-MAD-S 1.6 cooled 6 melts of about 100 atoms (starting temperature 3700 to 4300 K) at 82 to 95 K/ps, with its pressure corrected to DFT's, to 45% of their starting temperature, and then to 300 K in a few ps. VASP, in r²SCAN+rVV10 without spin, then relaxed each glass's atoms and volume at 0 K. Springs kept the hot anions from pairing. So fast a quench leaves more disorder than a real glass has, and the composition may really crystallise or unmix.", "cells": 6, "density": {"method": "The volume that VASP's r²SCAN+rVV10 gave after the learned potential's quench.", "known_error": "It was 4% from the measured density (root mean square) in 45 oxide glasses and dense films.", "g_per_cm3": 3.03}, "thermal_conductivity": {"method": "Calculated by the harmonic theory of Allen and Feldman, in r²SCAN+rVV10 without spin, by our plane-wave PAW DFT code. That relaxed each cell's atoms again at its volume, to 0.003 eV/Å, and found its force constants by perturbation theory, at 500 eV and Γ. They were interpolated to 4×4×4 wavevectors, with the long-ranged forces of the Born charges. A mode's diffusivity sums its couplings to the others by the heat flux, and we gave that sum's delta function a Gaussian's standard deviation of 1.6 to 1.7 meV, which is four spacings of the lower half of the modes. The modes have Bose–Einstein statistics, and the structure is frozen at every temperature. Anharmonicity, the long free paths of sound waves, any electrons' heat and a film's interfaces are left out.", "known_error": "It usually reads low, and it failed its check on films. For about 55 bulk oxide glasses at room temperature, it gave a median 0.8 of the measured value, and 0.65 to 1.1 for eight in ten. About a quarter of those were measured as diffusivities, which we multiplied by our own heat capacities. For 19 oxide and nitride films the median was 0.8 too, but that range was 0.5 to 1.6, and it predicted the changes between one laboratory's films no better than assuming none. In–Zn and In–Ga–Zn oxides read 0.45 to 0.75, and no oxide of Hf or Zr could be checked. Other temperatures are nearly unchecked, and the cold values can be much lower still, as Si₃N₄'s was at 100 K.", "numerical_tests": "In tests on three to fourteen oxide cells each, other k-points, a higher cutoff or HSE06 moved the value at 300 K by under 2%. Twice the atoms moved Al₂O₃'s by 2%, and SiO₂'s by −1 ± 8%. VASP's force constants, with our own sum, agreed within 3% in two cells.", "at_300_k_w_per_m_k": 1.01, "its_standard_error_over_the_cells": 0.03, "by_cell_at_300_k_w_per_m_k": {"1": 0.924, "2": 0.976, "3": 1.04, "4": 1.0, "5": 1.12, "6": 1.02}, "thermal_diffusivity_at_300_k_mm2_per_s": 0.514, "by_temperature_w_per_m_k": {"100 K": 0.423, "150 K": 0.64, "200 K": 0.801, "250 K": 0.921, "300 K": 1.01, "400 K": 1.14, "500 K": 1.22, "600 K": 1.27}}, "minimum_thermal_conductivity": {"method": "Cahill and Pohl's formula, for comparison, with the speeds of sound from Voigt's averages of VASP's r²SCAN+rVV10 elastic constants. For those a learned potential proposed how the ions follow a strain.", "known_error": "For about 75 oxides and nitrides, the value at 300 K was a median 1.0 times the measured one, and 0.7 to 1.6 for eight in ten. Such cells' Young's moduli average about a fifth under the measured ones, so the speeds are probably a tenth low.", "longitudinal_and_transverse_speeds_km_per_s": [7.71, 4.39], "at_300_k_w_per_m_k": 1.3, "at_high_temperature_w_per_m_k": 1.7}, "thermodynamics": {"method": "Our harmonic sums over the same r²SCAN+rVV10 modes of our DFT code, at constant volume.", "known_error": "They weren't checked against measurements. They leave out anharmonicity, expansion, the glass transition and the configurational entropy.", "heat_capacity_j_per_g_k": {"100 K": 0.196, "150 K": 0.335, "200 K": 0.458, "250 K": 0.563, "300 K": 0.651, "400 K": 0.784, "500 K": 0.872, "600 K": 0.931}, "vibrational_entropy_at_300_k_j_per_k_and_mole_of_atoms": 12.4, "zero_point_energy_mev_per_atom": 104.0}, "vibrations": {"method": "Our sums over the same harmonic r²SCAN+rVV10 modes and Allen–Feldman diffusivities of our DFT code, with the cells pooled. A participation ratio is 1 where all atoms share a mode's energy equally.", "known_error": "They weren't checked against measurements. In four cells of various glasses, VASP's wavenumbers agreed within about 5 cm⁻¹ (root mean square). So small a cell describes the lowest band poorly, and overstates a localised mode's participation ratio.", "columns": ["per cent of the modes", "their mean diffusivity in mm²/s", "per cent of the conductivity at 300 K", "their mean participation ratio at Γ", "per cent of the infrared intensity at Γ, by the Born charges of every cell"], "by_wavenumber_per_cm": {"0 to 100": [2.9, 1.138, 10.6, 0.22, 0.1], "100 to 200": [10.3, 0.728, 23.8, 0.38, 0.8], "200 to 300": [12.7, 0.603, 22.6, 0.46, 1.7], "300 to 400": [13.2, 0.508, 17.8, 0.47, 4.5], "400 to 500": [11.5, 0.413, 11.0, 0.47, 7.8], "500 to 600": [7.8, 0.324, 4.9, 0.4, 5.9], "600 to 700": [6.9, 0.28, 3.0, 0.31, 5.9], "700 to 800": [7.7, 0.231, 2.2, 0.28, 10.3], "800 to 900": [7.1, 0.207, 1.4, 0.23, 19.8], "900 to 1000": [7.2, 0.213, 1.1, 0.19, 20.0], "1000 to 1100": [6.9, 0.257, 1.0, 0.19, 14.5], "1100 to 1200": [4.6, 0.235, 0.4, 0.13, 6.6], "1200 to 1300": [1.1, 0.173, 0.1, 0.05, 1.8], "1300 to 1400": [0.1, 0.036, 0.0, 0.02, 0.2]}}, "dielectric_response": {"method": "Perturbation theory in r²SCAN+rVV10 by our DFT code, on a shifted 2×2×2 mesh, with the ions' part from the harmonic modes at Γ. One soft mode can dominate that part in a cell, so these are medians over every cell.", "known_error": "These weren't themselves checked against measurements. In 356 oxide cells both constants were a median 2% above those of a method in VASP, whose static constant erred by about 25% against measured oxides. That one was 1.6 to 1.8 times too high for five of nine films with much La or Zr, and only 0.4 to 0.6 of the four highest measured constants, those of Nb₂O₅, SrTa₂O₆, LaLuO₃ and a bismuth borate.", "electronic_dielectric_constant": 3.29, "static_dielectric_constant": 7.21, "mean_born_charges_e": {"N": -2.27, "O": -1.91, "Si": 3.29, "Zr": 4.4}}, "run_times": ["r²SCAN+rVV10 relaxation, perturbation theory with a field and Allen–Feldman sums in our DFT code, 6 runs (98 to 101 atoms): 335 to 456 s each on 16 vCPUs (AMD EPYC)."]}